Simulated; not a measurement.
{"formula": "C5H5CuN4", "space_group": "Pca2_1", "property": "orbital make-up of the electronic states", "method": {"name": "r²SCAN+rVV10, with Löwdin's projections of the states", "program": "our DFT code", "known_error": "In our tests on 61 crystals, our DFT code and VASP agreed within 0.05 eV on a centre and 1 point on a share nine times in ten, but another choice of orbitals often changes a share by 10 to 60% of itself, and typically moves a centre by 0.1 eV, or by 0.3 for an early metal's d and 0.7 for a metal's p."}, "notes": ["Our DFT code projects the states on free atoms' orbitals, made orthogonal by Löwdin's method, and our own script averages over energy, so counts and shares are approximate.", "A shell's centre is the mean energy of the middle 80% of its filled states, over all its element's atoms, and its marks are the means around their 10% and 90% points. Its count includes its share of the bonds, so a formally empty shell has one too.", "What a shell has below the lowest energy that is counted, as in the 2s bands of N, O and F, is left out, so its count can be short.", "Energies are from the valence-band top, and states are counted down to −12 eV. A shell may have gaps between its marks, so its centre is a mean and needn't be a level. Weight in a distant band can pull a mark far out, and the centre too.", "The shares of the highest filled and the lowest empty state are means over any states that are degenerate with them. Those within 0.3 eV can differ, since a flatter band nearby can outweigh that state.", "The rest of the states lies in shells that aren't named, such as most elements' outer s, or in no orbital, as between the atoms. Most metals' empty p shells aren't projected on, so their neighbours' counts and shares take in part of that weight.", "The remaining notes are on the crystal's structure and ground state.", "The gap in r²SCAN+rVV10 is typically 20 to 30% too narrow, by our tests."], "caution": "The crystal's structure or ground state is in some doubt; see the notes after the results.", "structure": {"cell": {"a": 11.292, "b": 6.812, "c": 7.896}, "sites": [["Cu", "4a", 0.0115, 0.2145, 0], ["C", "4a", -0.0002, 0.9804, 0.3361], ["C", "4a", 0.1308, 0.4155, 0.5503], ["C", "4a", 0.166, 0.5608, 0.9319], ["C", "4a", 0.2307, 0.6675, 0.4233], ["C", "4a", 0.2361, 0.3033, 0.556], ["N", "4a", 0.0034, 0.0989, 0.2284], ["N", "4a", 0.1281, 0.5946, 0.4855], ["N", "4a", 0.1609, 0.3795, 0.9986], ["N", "4a", 0.2358, 0.1198, 0.6168], ["H", "4a", 0.0498, 0.3554, 0.6032], ["H", "4a", 0.0843, 0.622, 0.883], ["H", "4a", 0.1605, 0.0613, 0.6644], ["H", "4a", 0.1855, 0.054, 0.139], ["H", "4a", 0.2285, 0.814, 0.3707]], "relaxed_in": "r²SCAN+rVV10", "starting_structure": "a measured one from the Crystallography Open Database"}, "values": {"filled_shells": {"Cu 3d": {"electrons_per_atom": 9.6, "centre_eV": -1.11, "lower_mark_eV": -4.1, "upper_mark_eV": -0.2}, "C 2p": {"electrons_per_atom": 2.4, "centre_eV": -5.76, "lower_mark_eV": -9.4, "upper_mark_eV": -1.9}, "N 2p": {"electrons_per_atom": 3.6, "centre_eV": -5.43, "lower_mark_eV": -9.3, "upper_mark_eV": -1.9}, "H 1s": {"electrons_per_atom": 0.5, "centre_eV": -7.52, "lower_mark_eV": -9.8, "upper_mark_eV": -4.8}}, "shares_within_0.3_eV_of_the_valence_band_top_percent": {"Cu 3d": 68, "N 2p": 13, "C 2p": 7, "H 1s": 1, "the rest": 10}, "shares_within_0.3_eV_of_the_conduction_band_bottom_percent": {"N 2p": 49, "C 2p": 42, "Cu 3d": 5, "the rest": 5}, "shares_of_the_highest_filled_state_percent": {"Cu 3d": 65, "N 2p": 14, "C 2p": 9, "H 1s": 1, "the rest": 12}, "shares_of_the_lowest_empty_state_percent": {"N 2p": 48, "C 2p": 43, "Cu 3d": 4, "the rest": 4}}, "ground_state": {"method": "r²SCAN+rVV10", "program": "our DFT code", "energy_above_hull_meV_per_atom": 196, "magnetic_order": "none"}, "notes_on_the_results": {"notes": ["The remaining notes are on the crystal's structure and ground state.", "Its volume ends 7% smaller than in the measured structure from which it began."]}, "run_times": {"this_property": ["Our DFT code, r²SCAN+rVV10 single point with density of states (60 atoms, 48 k-points, 280-point k-mesh for the density of states): 2.7 min on 16 vCPUs (AMD EPYC)."]}}